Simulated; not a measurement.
{"formula": "Ba3Ac2UAs6", "space_group": "C2/m", "property": "spin–orbit splittings at the band edges", "method": {"name": "r²SCAN with spin–orbit coupling", "program": "dft", "known_error": "In our tests on 11 semiconductors with no atom heavier than tellurium, r²SCAN's split-off energies were typically 5% under the measured ones (in Carrier and Wei, arXiv:cond-mat/0403409), while its gaps are usually too narrow, and its spin splittings have had only one test against measurement (Sakano et al., arXiv:1205.3005)."}, "notes": ["The bands, and so the gap, were made self-consistent with spin–orbit coupling, with no atom moved.", "The crystal has an inversion, which with time reversal keeps every level twofold, so no band's spins are split.", "Coordinates of k are in the reciprocal axes of the conventional cell.", "The remaining notes are on the crystal's structure and ground state.", "With spin–orbit coupling a gap in r²SCAN+rVV10 is usually too narrow, so it needn't be nearer the real one than the gap without."], "caution": "The crystal's structure or ground state is in some doubt; see the notes after the results.", "values": {"r²SCAN_gap_without_the_coupling_eV": 0.65, "r²SCAN_gap_with_the_coupling_eV": 0.54, "valence_top_at": "near k = (0.11, 1, 0.36)", "conduction_bottom_at": "zone-boundary point k = (0, 0, 0.5)", "valence_spin_splitting_meV": 0, "valence_spin_splitting_coefficient_α_eV_Å": 0, "conduction_spin_splitting_meV": 0, "conduction_spin_splitting_coefficient_α_eV_Å": 0}, "structure": {"cell": {"a": 7.768, "b": 13.432, "c": 7.946, "beta": 109.08}, "sites": [["Ba", "2a", 0, 0, 0], ["Ba", "4g", 0, 0.329, 0], ["Ac", "4h", 0, 0.1659, 0.5], ["U", "2d", 0, 0.5, 0.5], ["As", "4i", 0.2746, 0, 0.7149], ["As", "8j", 0.2209, 0.3503, 0.7143]], "relaxed_in": "r²SCAN+rVV10", "starting_structure": "a calculated one from the Alexandria database"}, "ground_state": {"method": "r²SCAN+rVV10", "program": "dft", "energy_above_hull_meV_per_atom": 49, "magnetic_order": "none"}, "notes_on_the_results": {"notes": ["Without the coupling, neither edge is a threefold level that lies clear of the other bands, so no split-off energy is given.", "The remaining notes are on the crystal's structure and ground state.", "At its size, the gap in r²SCAN+rVV10 is typically 20 to 40% too narrow, by our tests, and can be under half the real one."]}, "run_times": {"this_property": ["r²SCAN single point, 2 runs (12 atoms): 12 s (3×3×3 k-mesh) and 31 s (96 k-points) on 4 vCPUs (AMD EPYC).", "r²SCAN single point with band energies, 2 runs (12 atoms, 63 k-points): 21 s (bands at 39 k-points) and 44 s (bands at 115 k-points) on 16 vCPUs (Intel Xeon).", "r²SCAN single point with band energies (12 atoms, 63 k-points, bands at 20 k-points): 26 s on 4 vCPUs (AMD EPYC).", "r²SCAN+SOC single point with band energies (12 atoms, 36 k-points, with a search for the band edges over many further k-points): 17 min on 16 vCPUs (Intel Xeon).", "Together these used 5.0 vCPU-hours."]}}